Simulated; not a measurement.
{"formula": "Ni2AlSi", "space_group": "P2_1", "property": "orbital make-up of the electronic states", "method": {"name": "r²SCAN, with Löwdin's projections of the states", "program": "our DFT code", "known_error": "In our tests on 61 crystals, our DFT code and VASP agreed within 0.05 eV on a centre and 1 point on a share nine times in ten, but another choice of orbitals often changes a share by 10 to 60% of itself, and typically moves a centre by 0.1 eV, or by 0.3 for an early metal's d and 0.7 for a metal's p."}, "notes": ["Our DFT code projects the states on free atoms' orbitals, made orthogonal by Löwdin's method, and our own script averages over energy, so counts and shares are approximate.", "A shell's centre is the mean energy of the middle 80% of its filled states, over all its element's atoms, and its marks are the means around their 10% and 90% points. Its count includes its share of the bonds, so a formally empty shell has one too.", "Energies are from the Fermi level, and states are counted down to −12 eV, or −17 for Al 3p and Si 3p. A shell may have gaps between its marks, so its centre is a mean and needn't be a level. Weight in a distant band can pull a mark far out, and the centre too.", "Densities of states are of both spins, and are converged to about 5%, except beside narrow peaks and in dips. Those at the Fermi level are averaged over about 0.1 eV, so beside a steep edge they take in its tail.", "The rest of the states lies in shells that aren't named, such as most elements' outer s, or in no orbital, as between the atoms. Most metals' empty p shells aren't projected on, so their neighbours' counts and shares take in part of that weight."], "structure": {"cell": {"a": 4.476, "b": 4.536, "c": 4.517, "beta": 91.87}, "sites": [["Ni", "2a", 0.0953, 0, 0.159], ["Ni", "2a", 0.3871, 0.7897, 0.6408], ["Al", "2a", 0.406, 0.2914, 0.847], ["Si", "2a", 0.1012, 0.4876, 0.3396]], "relaxed_in": "r²SCAN", "starting_structure": "a calculated one from the Materials Project"}, "values": {"filled_shells": {"Ni 3d": {"electrons_per_atom": 8.9, "centre_eV": -2.89, "lower_mark_eV": -4.7, "upper_mark_eV": -1.5}, "Al 3p": {"electrons_per_atom": 2.4, "centre_eV": -5.18, "lower_mark_eV": -10.5, "upper_mark_eV": -1.5}, "Si 3p": {"electrons_per_atom": 3.0, "centre_eV": -5.31, "lower_mark_eV": -9.0, "upper_mark_eV": -1.8}}, "states_at_the_fermi_level_per_eV_per_atom": 0.36, "mean_states_per_eV_per_atom_in_ranges_from_the_fermi_level": {"−1.5 to 0 eV": 0.4, "−0.3 to 0 eV": 0.39, "0 to 0.3 eV": 0.27, "0 to 1.5 eV": 0.28}, "shares_at_the_fermi_level_percent": {"Ni 3d": 53, "Si 3p": 18, "Al 3p": 17, "the rest": 12}, "states_at_the_fermi_level_per_eV_per_atom_of_its_element": {"Ni 3d": 0.38, "Al 3p": 0.25, "Si 3p": 0.25}}, "ground_state": {"method": "r²SCAN", "program": "our DFT code", "energy_above_hull_meV_per_atom": 12, "magnetic_order": "none"}, "notes_on_the_results": {"notes": ["Within 1.5 eV of the Fermi level the density of states, per eV and atom and averaged over about 0.1 eV, is highest (1.01) at −1.40 eV. Within 1.5 eV of the Fermi level it is lowest (0.12) at −0.90 eV.", "The remaining notes are on the crystal's structure and ground state.", "The crystal lies 12 meV per atom above another structure of this formula, one from Alexandria in space group P6_3/mmc."]}, "run_times": {"this_property": ["Our DFT code, r²SCAN single point with density of states (8 atoms, 8×8×8 k-mesh, 15×15×15 k-mesh for the density of states): 49 s on 16 vCPUs (AMD EPYC)."]}}